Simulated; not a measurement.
{"formula": "PbGaBrCl2", "space_group": "P2_1/m", "property": "effective masses", "method": {"name": "r²SCAN+rVV10 without spin–orbit coupling or phonons, as the bare bands' conductivity masses, averaged over each edge's carriers at 300 K", "program": "The DFT code and BoltzTraP2 26.3.1", "known_error": "Without spin–orbit coupling, masses in compounds of Tl, Pb, Bi, Po or At can be far off, and in our tests on two lead chalcogenides were about four times the measured ones or more."}, "notes": ["A carrier's mass is the harmonic mean over directions.", "The distance to the next band is the least at one k-point, among the states within 0.1 eV of the edge.", "Spin–orbit coupling on its heavy atoms can change the masses markedly.", "Coordinates of k are in the reciprocal axes of the conventional cell.", "The remaining notes are on the crystal's structure and ground state.", "Without spin–orbit coupling, the gap in r²SCAN+rVV10 of a halide of Tl or Pb is typically about 10% too narrow.", "With spin–orbit coupling a gap in r²SCAN+rVV10 is usually too narrow, so it needn't be nearer the real one than the gap without."], "structure": {"cell": {"a": 7.829, "b": 4.385, "c": 9.743, "beta": 104}, "sites": [["Pb", "2e", 0.2556, 0.25, 0.0553], ["Ga", "2e", 0.7359, 0.25, 0.497], ["Br", "2e", 0.6724, 0.25, 0.1394], ["Cl", "2e", 0.3851, 0.25, 0.3787], ["Cl", "2e", 0.9292, 0.25, 0.8414]], "relaxed_in": "r²SCAN+rVV10", "starting_structure": "a calculated one from the Alexandria database"}, "values": {"electron_mass_mₑ": 0.55, "electron_masses_by_direction_mₑ": {"along b": 0.39, "at 4° from the normal to the bc plane": 0.6, "at 4° from c": 0.78}, "electron_density_of_states_mass_mₑ": 0.64, "effective_density_of_conduction_states_at_300_K_per_cm3": 1.3e+19, "conduction_bottom_at": "zone-boundary point k = (0.5, 0, −0.5)", "distance_to_the_next_conduction_band_eV": 0.33, "hole_mass_mₑ": 2.5, "hole_masses_by_direction_mₑ": {"at 2° from a": 1.4, "at 2° from the normal to the ab plane": 3.2, "along b": 6.4}, "hole_density_of_states_mass_mₑ": 3.4, "effective_density_of_valence_states_at_300_K_per_cm3": 1.6e+20, "valence_top_at": "Γ", "distance_to_the_next_valence_band_eV": 0.24}, "ground_state": {"method": "r²SCAN+rVV10", "program": "dft", "energy_above_hull_meV_per_atom": 133, "magnetic_order": "none"}, "run_times": {"this_property": ["r²SCAN+rVV10 single point with band energies, 6 runs (10 atoms, 32 k-points): from 8 s (bands at 116 k-points) to 16 s (bands at 320 k-points) on 16 vCPUs (Intel Xeon), summing to 74 s.", "r²SCAN+rVV10 single point with band energies (10 atoms, 32 k-points, bands at 1 k-point): 15 s on 4 vCPUs (Intel Xeon).", "BoltzTraP2, band interpolation and Boltzmann transport (10 atoms, 4 bands, 684 irreducible k-points): 20 s on 4 vCPUs (Intel Xeon).", "Together these used 22 vCPU-minutes."]}}